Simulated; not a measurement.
{"reaction": "VMe4 + NH3 → VMe3(NH2) + CH4", "what": "Exchange of Me in tetramethylvanadium with NH3, in the gas", "ligands": {"Me": "methyl", "NH2": "amido"}, "about": "Each species is calculated as one uncharged molecule in vacuum, in its lowest form found, whatever its form in a real solid, liquid or vapour. Molecules are chosen to fill series, and some have never been made.", "series": ["Exchange of Me in MMe4 with NH3, in the gas", "Exchange of X in VX4 with NH3, in the gas"], "method": {"program": "The DFT code, in Gaussian basis sets, with all electrons and scalar relativity (X2C).", "structures": "Shapes, conformers and spins were searched with the learned potential OrbMol-v2. The lowest few of each spin were then relaxed in PBE0-D3(BJ), which also gave the harmonic vibrations. That used x2c-TZVPPall on C and H, and the energies' basis on other atoms.", "energies": "Single points on those structures, each with a search for lower electronic states, in x2c-TZVPPall (quadruple zeta from K on) with added diffuse functions, and with no counterpoise correction. Open shells are unrestricted, and so is a singlet where that lowers it. Each species has the spin that is lowest in ωB97M-V, which is the main method. ωB97M(2) is a double hybrid. Its second-order term can fail badly for a partly filled d shell, above all in the first row.", "CCSD(T)": "On restricted Hartree–Fock orbitals, in x2c-TZVPPall, plus MP2's change on going to x2c-QZVPPall with added diffuse functions. Hf to Hg instead have cc-pwCVTZ-PP and cc-pwCVQZ-PP, with core potentials. The valence is correlated, with any shells just under it, and the rest is frozen. It isn't extrapolated to a complete basis.", "thermal_terms": "An ideal gas at 1 bar, of rigid rotors with PBE0-D3(BJ)'s unscaled harmonic vibrations. The entropy of modes under about 100 cm⁻¹ is damped by Grimme's formula. Only one conformer counts, so entropies and free energies of floppy molecules are rough. All the methods share these terms, and the spin–orbit shift.", "charges_and_bond_orders": "Intrinsic charges and spin populations come from the DFT code's own form of intrinsic atomic orbitals, and bond orders are Wiberg–Mayer indices in similar orbitals.", "spin_orbit_coupling": "Only degenerate radicals' first-order lowering is counted, from their PBE0 orbitals, or for a free atom from the DFT code's built-in PBE atom."}, "check_against_measurements": "This reaction counts as unchecked, as the check had too few cases like it. On 30 measured exchange enthalpies (nearly all the mean, per ligand, of replacing all of a centre's halides, methyls or hydrides with HF or water), ωB97M-V is off by a mean of 5 kJ/mol (11%), and passes the marks that were set beforehand.", "check_of_the_search": "Of 139 random reactions that were searched again, with 2.5 times the effort and other random starts, 0 of 263 species and 2 of 32 saddles came out over 4 kJ/mol lower. The largest fall in a barrier was 41 kJ/mol (13%). The reaction enthalpies moved by a mean of 0.1 kJ/mol (0.04%). That leaves out 1 whose repeat hadn't ended.", "products_less_reactants": {"enthalpy_at_298_K_kJ_per_mol": {"ωB97M-V": -109.7, "PBE0-D3(BJ)": -110.4, "r²SCAN-D4": -115.7, "ωB97M(2)": -117.7, "CCSD(T)": -117.0}, "agreement": "The 5 values agree on its sign. They span 8 kJ/mol, or 7% of ωB97M-V's.", "its_parts_kJ_per_mol": {"ωB97M-V electronic energy": -111.9, "spin–orbit shift": 0.0, "PBE0-D3(BJ) zero-point energy": 3.7, "heating to 298 K": -1.5}, "PBE0-D3(BJ)_entropy_at_298_K_J_per_mol_K": -3, "ωB97M-V_Gibbs_energy_at_1_bar_kJ_per_mol": {"298 K": -109, "500 K": -109, "700 K": -109}, "D3(BJ)_dispersion's_part_of_PBE0's_value_kJ_per_mol": 1.3}, "barrier": {"path": "One step, in the reactant's spin, in which one molecule of the co-reactant binds to the centre, and passes a hydrogen to the leaving ligand's donor atom. No other mechanism was searched, and one may be faster. Any complex of the two reactants isn't calculated here. Where a Lewis acid meets a base such as NH3 or H2O, the barrier from their complex can be higher by 100 kJ/mol or more.", "search": "It's the lowest found in 16 tries with the learned potential OrbMol-v2, refined in PBE0-D3(BJ). Only the potential's own saddle, which lies close by, was followed downhill to both sides.", "check_against_measurements": "This kind of step is unchecked, as the check had no such case. A check on 9 measured activation energies (of β-hydride elimination from alkyls of B, Al and Ga, and of the decay of SiH4, Si2H6 and GeH4) missed its marks, as only 5 gave a saddle in PBE0. With ωB97M-V added for such saddles, 9 of the same cases give one, and ωB97M-V is off by a mean of 10 kJ/mol (6.3%), and most on Si2H6, whose saddle lies under its products. Its changes between like molecules are 83% off, and too few are clear for a verdict.", "from_the_separate_reactants_to_the_saddle_without_tunnelling": {"enthalpy_at_298_K_kJ_per_mol": {"ωB97M-V": 72.9, "PBE0-D3(BJ)": 59.9, "r²SCAN-D4": 55.9, "ωB97M(2)": 62.7, "CCSD(T)": 59.1}, "agreement": "The 5 values agree on its sign. They span 17 kJ/mol, or 23% of ωB97M-V's.", "its_parts_kJ_per_mol": {"ωB97M-V electronic energy": 75.7, "spin–orbit shift": 0.0, "PBE0-D3(BJ) zero-point energy": 4.0, "heating to 298 K": -6.9}, "PBE0-D3(BJ)_entropy_at_298_K_J_per_mol_K": -154, "ωB97M-V_Gibbs_energy_at_1_bar_kJ_per_mol": {"298 K": 119, "500 K": 150, "700 K": 182}, "D3(BJ)_dispersion's_part_of_PBE0's_value_kJ_per_mol": -12.1}, "saddle_in_PBE0-D3(BJ)": {"imaginary_wavenumber_cm⁻¹": 1342, "breaking": [{"bond": "N–H", "length_Å": 1.302, "order": 0.42}, {"bond": "V–C", "length_Å": 2.282, "order": 0.43}], "forming": [{"bond": "C–H", "length_Å": 1.396, "order": 0.41}, {"bond": "V–N", "length_Å": 2.025, "order": 0.54}], "moving_hydrogen's_intrinsic_charge_e": 0.25, "centre's_intrinsic_charge_e": 1.33, "atoms_Å": "V 0.000 0.000 0.000; C -0.303 1.436 -1.435; H -0.487 1.060 -2.443; H 0.613 2.039 -1.436; H -1.129 2.096 -1.150; C 0.250 1.460 1.402; H -0.722 1.920 1.610; H 0.654 1.051 2.331; H 0.914 2.240 1.022; C -1.743 -0.964 -1.112; H -2.357 -1.849 -0.905; H -0.962 -1.283 -1.811; H -2.360 -0.214 -1.599; C 1.799 -0.802 -0.361; H 2.190 -1.249 0.557; H 2.476 -0.017 -0.708; H 1.705 -1.570 -1.135; N -1.040 -0.992 1.425; H -1.631 -0.846 0.274; H -1.181 -1.987 1.531; H -1.258 -0.508 2.283"}}, "rates": {"method": "Transition-state theory for this one path, with no tunnelling or recrossing, for a free precursor molecule in 100 Pa of the co-reactant. It's capped where the step or its reverse would outrun the collisions of hard spheres 5 Å across. Where the two bind by over about 90 kJ/mol, most of the precursor can be held as their complex, and reacts more slowly than this. It's the forward rate alone, in the high-pressure limit, so a small molecule at a reactor's pressure can be far slower, and a surface far faster. The rates aren't checked against measurements, and an error of 10 kJ/mol changes one 8-fold at 300 °C. The methods share their entropies, whose error can be tenfold too, and isn't in the spread.", "200 °C": {"log10_of_the_rate_per_s": {"ωB97M-V": -6.1, "PBE0-D3(BJ)": -4.7, "r²SCAN-D4": -4.3, "ωB97M(2)": -5.0, "CCSD(T)": -4.6}, "spread_across_methods_in_powers_of_ten": 1.9, "in_ωB97M-V": {"set_by": "the saddle", "ΔH_kJ_per_mol": 73, "log10_of_the_prefactor_of_exp(−ΔH/RT)_per_s": 1.9}}, "300 °C": {"log10_of_the_rate_per_s": {"ωB97M-V": -4.7, "PBE0-D3(BJ)": -3.5, "r²SCAN-D4": -3.1, "ωB97M(2)": -3.7, "CCSD(T)": -3.4}, "spread_across_methods_in_powers_of_ten": 1.5, "in_ωB97M-V": {"set_by": "the saddle", "ΔH_kJ_per_mol": 73, "log10_of_the_prefactor_of_exp(−ΔH/RT)_per_s": 2.0}}, "400 °C": {"log10_of_the_rate_per_s": {"ωB97M-V": -3.6, "PBE0-D3(BJ)": -2.6, "r²SCAN-D4": -2.3, "ωB97M(2)": -2.8, "CCSD(T)": -2.6}, "spread_across_methods_in_powers_of_ten": 1.3, "in_ωB97M-V": {"set_by": "the saddle", "ΔH_kJ_per_mol": 74, "log10_of_the_prefactor_of_exp(−ΔH/RT)_per_s": 2.1}}}, "species": [{"species": "VMe4", "name": "tetramethylvanadium", "formula": "C4H12V", "spin": "doublet", "⟨S²⟩_in_ωB97M-V": 0.766, "starts_relaxed": {"by the learned potential": 16, "by DFT, until clearly higher": 1}, "in_PBE0-D3(BJ)": {"bonds_to_the_centre": [{"ligand": "Me", "count": 4, "distances_Å": {"V–C": 2.007}, "bond_order": 0.9, "relaxed_force_constant_N_per_m": 205, "ligand's_intrinsic_charge_e": -0.34}], "angles_degrees": {"C–V–C": [106, 111]}, "centre's_charge_e": {"intrinsic": 1.34, "Bader": 1.74}, "centre's_intrinsic_spin_population": 1.16, "dipole_moment_D": 0.0, "highest_filled_level_eV": -6.35, "orbital_gap_eV": 4.24, "zero_point_energy_kJ_per_mol": 359.5, "entropy_at_298_K_J_per_mol_K": 414, "strongest_harmonic_infrared_bands_[cm⁻¹,km/mol]": [[604, 198], [634, 85], [1421, 34], [3098, 31], [3124, 27]], "atoms_Å": "V 0.000 0.000 0.000; C 0.180 1.352 -1.472; H 0.313 0.892 -2.455; H 1.094 1.905 -1.217; H -0.656 2.057 -1.508; C -0.131 0.892 1.793; H -1.018 1.533 1.706; H -0.290 0.182 2.609; H 0.735 1.520 2.016; C -1.661 -1.047 -0.411; H -1.730 -1.774 0.410; H -1.593 -1.593 -1.356; H -2.563 -0.430 -0.408; C 1.610 -1.195 0.094; H 1.513 -1.982 0.847; H 2.539 -0.643 0.257; H 1.649 -1.663 -0.900"}}, {"species": "NH3", "name": "ammonia", "formula": "H3N", "smiles": "N", "spin": "singlet"}, {"species": "VMe3(NH2)", "name": "amidotrimethylvanadium", "formula": "C3H11NV", "spin": "doublet", "⟨S²⟩_in_ωB97M-V": 0.765, "starts_relaxed": {"by the learned potential": 24, "by DFT, until clearly higher": 1}, "in_PBE0-D3(BJ)": {"bonds_to_the_centre": [{"ligand": "Me", "count": 3, "distances_Å": {"V–C": 2.011}, "bond_order": 0.89, "relaxed_force_constant_N_per_m": 205, "ligand's_intrinsic_charge_e": -0.34}, {"ligand": "NH2", "count": 1, "distances_Å": {"V–N": 1.824}, "bond_order": 1.13, "relaxed_force_constant_N_per_m": 364, "ligand's_intrinsic_charge_e": -0.29}], "angles_degrees": {"C–V–C": [107, 109], "C–V–N": [107, 112]}, "centre's_charge_e": {"intrinsic": 1.33, "Bader": 1.8}, "centre's_intrinsic_spin_population": 1.16, "dipole_moment_D": 1.24, "highest_filled_level_eV": -6.27, "orbital_gap_eV": 4.48, "zero_point_energy_kJ_per_mol": 336.3, "entropy_at_298_K_J_per_mol_K": 418, "strongest_harmonic_infrared_bands_[cm⁻¹,km/mol]": [[454, 98], [622, 203], [751, 136], [1539, 38], [3548, 37]], "atoms_Å": "V 0.000 0.000 0.000; C 0.926 -0.153 -1.779; H 1.720 0.588 -1.900; H 0.218 -0.074 -2.609; H 1.373 -1.155 -1.798; C -1.456 -1.392 0.118; H -1.081 -2.413 0.016; H -2.047 -1.320 1.035; H -2.107 -1.170 -0.739; C -0.830 1.830 0.066; H -0.086 2.630 0.012; H -1.338 1.887 1.037; H -1.574 1.965 -0.724; N 1.136 -0.300 1.395; H 1.029 0.089 2.322; H 1.913 -0.948 1.380"}}, {"species": "CH4", "name": "methane", "formula": "CH4", "smiles": "C", "spin": "singlet"}], "run_times": ["search over shapes, conformers and spins, with the learned potential OrbMol-v2, 4 runs (4 to 17 atoms): 11 to 55 s each on 4 vCPUs (AMD EPYC).", "PBE0-D3(BJ) relaxations and vibrations, in the DFT code, 2 runs (16 to 17 atoms): 181 to 223 s each on 8 vCPUs (AMD EPYC).", "single points in four functionals, with PBE0's charges and bond orders, in the DFT code, 3 runs (16 to 21 atoms): 184 to 317 s each on 8 vCPUs (AMD EPYC).", "PBE0-D3(BJ) relaxations and vibrations, in the DFT code, 2 runs (4 to 5 atoms): 7 s each on 4 vCPUs (AMD EPYC).", "single points in four functionals, with PBE0's charges and bond orders, in the DFT code, 2 runs (4 to 5 atoms): 14 to 15 s each on 4 vCPUs (AMD EPYC).", "CCSD(T) in a triple-zeta basis, and MP2 in a quadruple-zeta one, in the DFT code, 2 runs (16 to 17 atoms): 939 to 1,471 s each on 16 vCPUs (AMD EPYC, Intel Xeon).", "CCSD(T) in a triple-zeta basis, and MP2 in a quadruple-zeta one, in the DFT code, 2 runs (4 to 5 atoms): 3 to 5 s each on 4 vCPUs (AMD EPYC).", "search for the saddle point, with the learned potential OrbMol-v2 (21 atoms): 339 s on 4 vCPUs (AMD EPYC).", "PBE0-D3(BJ) saddle search and vibrations, in the DFT code (21 atoms): 236 s on 8 vCPUs (AMD EPYC).", "CCSD(T) in a triple-zeta basis, and MP2 in a quadruple-zeta one, in the DFT code, in which at least one calculation stopped for want of memory (21 atoms): 548 s on 16 vCPUs (AMD EPYC).", "CCSD(T) in a triple-zeta basis, and MP2 in a quadruple-zeta one, in the DFT code (21 atoms): 1,814 s on 32 vCPUs (AMD EPYC)."]}